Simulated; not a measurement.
{"material": "monolayer BiOBr on Os(10-10)", "family": "contacts to monolayer semiconductors", "design": {"channel": "BiOBr", "contact": "Os", "face": "(10-10)"}, "system": "monolayer BiOBr on Os(10-10)", "channel": "BiOBr", "contact": "Os", "contact_structure": "hcp", "contact_face": "(10-10)", "method": "One unstrained sheet on a slab of the contact, relaxed in r²SCAN+rVV10 by our DFT code, with 0.1 eV of Gaussian smearing, from a structure that the learned potential PET-MAD had chosen and relaxed. The Fermi level and the electrostatic potential are from r²SCAN+rVV10 single points in our DFT code. The work of separation is from r²SCAN+rVV10 single points on the whole and its two parts, in our DFT code. The free sheet's HSE06 band edges, from our DFT code, with spin–orbit shifts from HSE06 runs with and without the coupling in our DFT code, are placed by the electrostatic potential at the sheet's innermost atoms. The values are the cells' weighted mean. The check against measurements used spin–orbit shifts from r²SCAN+rVV10 in VASP, and wasn't repeated with the shifts that are used here.", "check_against_measurements": {"summary": "Against published spectra of 18 monolayers on clean conductors (such as those of Bruix et al.), hole barriers were 0.20 eV off (root mean square, and 0.64 at worst), and the change from one channel to another 0.13 eV off, while three monolayer transistors' electron barriers (Xing et al. and Liu et al.) were 0.16 to 0.63 eV under the calculated ones. The change from one contact to another is much less sure: in those spectra it was 0.23 eV off, no better than predicting no change (0.20), and in devices, mostly of thicker flakes that were calculated as one sheet, it was 0.34 eV off against 0.42, a gain that rests on one laboratory's series, with only 5 of 14 large calculated changes measured at half their size or more. One more measured contact gave no result, as its relaxation didn't settle. A later comparison, with one spectrum each of MoSSe, WSSe, PtTe₂, phosphorene, arsenene and PbI₂ (such as that of Sakano et al.), was worse: their hole barriers were 0.38 eV off (0.73 for phosphorene), and a change of channel 0.41 eV, against 0.73 for predicting none. Beyond those, only the dichalcogenides of Mo and W, PtSe₂, InSe and GaSe were compared. The other properties, the metallic compounds and most of the other contacts weren't.", "properties": {"electron barrier": {"bar": "missed, with an error of 0.23 eV in a change of contact in spectra, against 0.20 for predicting no change, though it met the bar in devices and, over all the spectra, for a change of channel", "least_change_taken_as_resolved": "0.45 eV"}, "hole barrier": {"bar": "missed, with an error of 0.23 eV in a change of contact in spectra, against 0.20 for predicting no change, though it met the bar in devices and, over all the spectra, for a change of channel", "least_change_taken_as_resolved": "0.45 eV"}}, "failed": {"a barrier's change between two contacts, against spectra": "an error in a change of 0.23 eV, against a bar of 0.40 and 0.20 for predicting no change, though it beat that against devices"}}, "limits": "This is an ideal, clean and static contact to an undoped sheet, unlike a metal that is evaporated straight onto one. The free sheet's edges are moved rigidly, which leaves out the contact's screening of the gap and the mixing of their states. Barriers read from transistors can be far lower. Only pure Fe, Co and Ni have spin, and no charge density wave is looked for, though a contact's free top layer can relax into one. The sheet can shift one thin slab's work function by up to about 0.3 eV.", "caution": "Some of these results are doubtful; see the notes after them.", "definitions": "The electron barrier is the sheet's conduction edge less the Fermi level, and the hole barrier the Fermi level less its valence edge. The spacing is between the two facing planes of atoms. The work of separation parts the two without letting either relax.", "free_sheet": {"structure": "matlockite type", "lattice_A": [3.898, 3.898], "ionisation_energy_eV": 7.879, "electron_affinity_eV": 4.886}, "values": {"electron_barrier_eV": -0.475, "hole_barrier_eV": 3.469, "work_function_of_slab_underside_eV": 5.207, "vacuum_level_change_on_adding_sheet_eV": -0.76, "rigid_work_of_separation_J_per_m2": 0.624, "spacing_between_outer_planes_A": 2.656}, "cells": [{"contact_thickness": "8 planes", "contact_strains": [0.0093, -0.0402], "area_A2": 45.59, "weight": 0.5, "values": {"electron_barrier_eV": -0.473, "hole_barrier_eV": 3.467, "work_function_of_slab_underside_eV": 5.216, "vacuum_level_change_on_adding_sheet_eV": -0.751, "rigid_work_of_separation_J_per_m2": 0.63, "spacing_between_outer_planes_A": 2.655}, "largest_force_eV_per_A": 0.036, "structure_from_learned_potential": {"cell_A": [[3.898, 3.898, 0.0], [-7.797, 3.898, 0.0], [0.0, 0.0, 30.256]], "symbols": ["Bi", "Br", "Bi", "O", "O", "Br", "Bi", "Br", "Bi", "O", "O", "Br", "Bi", "Br", "Bi", "O", "O", "Br", "Os", "Os", "Os", "Os", "Os", "Os", "Os", "Os", "Os", "Os", "Os", "Os", "Os", "Os", "Os", "Os", "Os", "Os", "Os", "Os", "Os", "Os", "Os", "Os", "Os", "Os", "Os", "Os", "Os", "Os", "Os", "Os"], "positions_A": [[-5.369, 9.251, 21.673], [-3.418, 11.193, 23.248], [-3.419, 11.198, 19.163], [-5.377, 11.206, 20.395], [-3.411, 9.24, 20.395], [-5.368, 9.251, 17.605], [-1.481, 5.363, 21.651], [0.478, 7.297, 23.256], [0.501, 7.279, 19.157], [-1.47, 7.3, 20.355], [0.47, 5.36, 20.394], [-1.391, 5.272, 17.392], [-1.459, 9.239, 21.653], [0.478, 11.196, 23.253], [0.457, 11.221, 19.159], [-1.46, 11.19, 20.396], [0.479, 9.249, 20.355], [-1.547, 9.326, 17.393], [-0.012, 0.011, 14.747], [-2.916, 2.915, 14.748], [1.962, 1.937, 14.833], [-0.988, 4.89, 14.833], [1.442, 4.367, 14.068], [-5.361, 3.412, 14.066], [-0.469, 2.457, 14.068], [-3.411, 5.361, 14.066], [2.924, 2.924, 12.486], [-3.898, 1.949, 12.486], [0.975, 0.975, 12.486], [-1.949, 3.898, 12.486], [0.487, 3.411, 11.689], [-2.436, 6.335, 11.689], [-1.462, 1.462, 11.689], [-4.386, 4.386, 11.689], [1.949, 1.949, 10.071], [-0.975, 4.873, 10.071], [0.0, 0.0, 10.071], [-2.924, 2.924, 10.071], [-0.487, 2.436, 9.272], [-3.411, 5.36, 9.272], [1.462, 4.386, 9.272], [-5.36, 3.411, 9.272], [0.975, 0.975, 7.694], [-1.949, 3.898, 7.694], [2.924, 2.924, 7.694], [-3.898, 1.949, 7.694], [-1.462, 1.462, 7.0], [-4.386, 4.386, 7.0], [0.487, 3.411, 7.0], [-2.436, 6.335, 7.0]]}, "structure_after_dft": {"cell_A": [[3.898, 3.898, 0.0], [-7.797, 3.898, 0.0], [0.0, 0.0, 30.256]], "symbols": ["Bi", "Br", "Bi", "O", "O", "Br", "Bi", "Br", "Bi", "O", "O", "Br", "Bi", "Br", "Bi", "O", "O", "Br", "Os", "Os", "Os", "Os", "Os", "Os", "Os", "Os", "Os", "Os", "Os", "Os", "Os", "Os", "Os", "Os", "Os", "Os", "Os", "Os", "Os", "Os", "Os", "Os", "Os", "Os", "Os", "Os", "Os", "Os", "Os", "Os"], "positions_A": [[-5.355, 9.257, 21.615], [-3.402, 11.2, 23.184], [-3.411, 11.211, 19.115], [-5.363, 11.22, 20.36], [-3.4, 9.254, 20.356], [-5.355, 9.256, 17.602], [-1.466, 5.374, 21.603], [0.494, 7.311, 23.201], [0.513, 7.292, 19.106], [-1.457, 7.312, 20.319], [0.482, 5.37, 20.359], [-1.39, 5.298, 17.441], [-1.451, 9.253, 21.601], [0.477, 11.22, 23.193], [0.471, 11.228, 19.103], [-1.452, 11.201, 20.355], [0.493, 9.262, 20.321], [-1.525, 9.327, 17.441], [-0.013, 0.012, 14.816], [-2.911, 2.912, 14.815], [1.96, 1.938, 14.864], [-0.985, 4.885, 14.864], [1.451, 4.376, 14.104], [-5.36, 3.412, 14.106], [-0.477, 2.447, 14.104], [-3.411, 5.361, 14.106], [2.924, 2.924, 12.524], [-3.898, 1.949, 12.524], [0.975, 0.975, 12.524], [-1.949, 3.898, 12.524], [0.487, 3.411, 11.735], [-2.436, 6.335, 11.735], [-1.462, 1.462, 11.735], [-4.386, 4.386, 11.735], [1.949, 1.949, 10.106], [-0.975, 4.873, 10.106], [0.0, 0.0, 10.106], [-2.924, 2.924, 10.106], [-0.487, 2.436, 9.315], [-3.411, 5.36, 9.315], [1.462, 4.386, 9.315], [-5.36, 3.411, 9.315], [0.975, 0.975, 7.722], [-1.949, 3.898, 7.722], [2.924, 2.924, 7.722], [-3.898, 1.949, 7.722], [-1.462, 1.462, 7.006], [-4.386, 4.386, 7.006], [0.487, 3.411, 7.006], [-2.436, 6.335, 7.006]]}}, {"contact_thickness": "10 planes", "contact_strains": [0.0093, -0.0402], "area_A2": 45.59, "weight": 0.5, "values": {"electron_barrier_eV": -0.478, "hole_barrier_eV": 3.471, "work_function_of_slab_underside_eV": 5.199, "vacuum_level_change_on_adding_sheet_eV": -0.768, "rigid_work_of_separation_J_per_m2": 0.619, "spacing_between_outer_planes_A": 2.658}, "largest_force_eV_per_A": 0.024, "structure_from_learned_potential": {"cell_A": [[3.898, 3.898, 0.0], [-7.797, 3.898, 0.0], [0.0, 0.0, 32.651]], "symbols": ["Bi", "Br", "Bi", "O", "O", "Br", "Bi", "Br", "Bi", "O", "O", "Br", "Bi", "Br", "Bi", "O", "O", "Br", "Os", "Os", "Os", "Os", "Os", "Os", "Os", "Os", "Os", "Os", "Os", "Os", "Os", "Os", "Os", "Os", "Os", "Os", "Os", "Os", "Os", "Os", "Os", "Os", "Os", "Os", "Os", "Os", "Os", "Os", "Os", "Os", "Os", "Os", "Os", "Os", "Os", "Os", "Os", "Os"], "positions_A": [[-5.372, 9.253, 24.068], [-3.421, 11.195, 25.643], [-3.423, 11.2, 21.558], [-5.38, 11.208, 22.789], [-3.414, 9.242, 22.79], [-5.371, 9.254, 19.999], [-1.484, 5.365, 24.046], [0.475, 7.299, 25.651], [0.497, 7.281, 21.552], [-1.473, 7.302, 22.75], [0.467, 5.362, 22.788], [-1.394, 5.275, 19.786], [-1.462, 9.241, 24.048], [0.475, 11.198, 25.648], [0.453, 11.223, 21.553], [-1.463, 11.193, 22.791], [0.476, 9.251, 22.749], [-1.55, 9.327, 19.788], [-0.012, 0.011, 17.143], [-2.916, 2.915, 17.144], [1.962, 1.937, 17.23], [-0.988, 4.889, 17.229], [1.442, 4.367, 16.463], [-5.361, 3.412, 16.462], [-0.469, 2.456, 16.462], [-3.411, 5.361, 16.461], [2.924, 2.924, 14.883], [-3.898, 1.949, 14.883], [0.975, 0.975, 14.883], [-1.949, 3.898, 14.883], [0.487, 3.411, 14.083], [-2.436, 6.335, 14.083], [-1.462, 1.462, 14.083], [-4.386, 4.386, 14.083], [1.949, 1.949, 12.477], [-0.975, 4.873, 12.477], [0.0, 0.0, 12.477], [-2.924, 2.924, 12.477], [-0.487, 2.436, 11.684], [-3.411, 5.36, 11.684], [1.462, 4.386, 11.684], [-5.36, 3.411, 11.684], [0.975, 0.975, 10.073], [-1.949, 3.898, 10.073], [2.924, 2.924, 10.073], [-3.898, 1.949, 10.073], [-1.462, 1.462, 9.27], [-4.386, 4.386, 9.27], [0.487, 3.411, 9.27], [-2.436, 6.335, 9.27], [0.0, 0.0, 7.695], [-2.924, 2.924, 7.695], [1.949, 1.949, 7.695], [-0.975, 4.873, 7.695], [1.462, 4.386, 7.0], [-5.36, 3.411, 7.0], [-0.487, 2.436, 7.0], [-3.411, 5.36, 7.0]]}, "structure_after_dft": {"cell_A": [[3.898, 3.898, 0.0], [-7.797, 3.898, 0.0], [0.0, 0.0, 32.651]], "symbols": ["Bi", "Br", "Bi", "O", "O", "Br", "Bi", "Br", "Bi", "O", "O", "Br", "Bi", "Br", "Bi", "O", "O", "Br", "Os", "Os", "Os", "Os", "Os", "Os", "Os", "Os", "Os", "Os", "Os", "Os", "Os", "Os", "Os", "Os", "Os", "Os", "Os", "Os", "Os", "Os", "Os", "Os", "Os", "Os", "Os", "Os", "Os", "Os", "Os", "Os", "Os", "Os", "Os", "Os", "Os", "Os", "Os", "Os"], "positions_A": [[-5.358, 9.271, 24.017], [-3.408, 11.22, 25.587], [-3.408, 11.219, 21.516], [-5.363, 11.225, 22.758], [-3.401, 9.265, 22.759], [-5.359, 9.27, 19.99], [-1.469, 5.378, 24.006], [0.488, 7.32, 25.589], [0.508, 7.3, 21.51], [-1.46, 7.319, 22.724], [0.482, 5.374, 22.759], [-1.405, 5.311, 19.847], [-1.452, 9.261, 24.007], [0.493, 11.215, 25.59], [0.47, 11.238, 21.511], [-1.455, 11.21, 22.759], [0.489, 9.268, 22.724], [-1.519, 9.322, 19.847], [-0.008, 0.008, 17.211], [-2.916, 2.916, 17.211], [1.954, 1.944, 17.262], [-0.979, 4.878, 17.263], [1.452, 4.375, 16.475], [-5.36, 3.412, 16.483], [-0.478, 2.447, 16.475], [-3.411, 5.36, 16.481], [2.924, 2.924, 14.904], [-3.898, 1.949, 14.904], [0.975, 0.975, 14.904], [-1.949, 3.898, 14.904], [0.487, 3.411, 14.12], [-2.436, 6.335, 14.12], [-1.462, 1.462, 14.12], [-4.386, 4.386, 14.12], [1.949, 1.949, 12.516], [-0.975, 4.873, 12.516], [0.0, 0.0, 12.516], [-2.924, 2.924, 12.516], [-0.487, 2.436, 11.702], [-3.411, 5.36, 11.702], [1.462, 4.386, 11.702], [-5.36, 3.411, 11.702], [0.975, 0.975, 10.099], [-1.949, 3.898, 10.099], [2.924, 2.924, 10.099], [-3.898, 1.949, 10.099], [-1.462, 1.462, 9.315], [-4.386, 4.386, 9.315], [0.487, 3.411, 9.315], [-2.436, 6.335, 9.315], [0.0, 0.0, 7.727], [-2.924, 2.924, 7.727], [1.949, 1.949, 7.727], [-0.975, 4.873, 7.727], [1.462, 4.386, 6.997], [-5.36, 3.411, 6.997], [-0.487, 2.436, 6.997], [-3.411, 5.36, 6.997]]}}], "notes_on_the_results": {"notes": ["in the slab's own method the sheet's conduction edge lies at −0.30 eV from the Fermi level, so with 0.1 eV of smearing electrons enter that band and hold the Fermi level there; the electron barrier uses HSE06's edge with its spin–orbit shift, which lies at −0.18 eV from that one", "a negative electron barrier means that there is none, and its size is overstated, by up to 0.18 eV, since in the slab's own method, which has no spin–orbit coupling, that band begins to fill so much later", "some of the sheet's atoms lie about a bond's length from the contact's, so mixed states may lie in its gap"]}, "run_times": ["starting structure from the learned potential PET-MAD, 2 runs (50 to 58 atoms): 42 to 56 s each on 16 vCPUs (AMD EPYC).", "r²SCAN+rVV10 relaxation in our DFT code, 2 runs (50 to 58 atoms): 210 to 339 s each on 16 vCPUs (AMD EPYC).", "r²SCAN+rVV10 single point in our DFT code, 2 runs (50 to 58 atoms): 198 to 225 s each on 16 vCPUs (AMD EPYC, Intel Xeon).", "r²SCAN+rVV10 single points on the whole and its two parts in our DFT code, 2 runs (50 to 58 atoms): 77 to 81 s each on 16 vCPUs (AMD EPYC).", "HSE06 run on the free sheet of BiOBr for its spin–orbit shifts, without the coupling, started from r²SCAN, in our DFT code (6 atoms): 557 s on 16 vCPUs (Intel Xeon).", "HSE06 run on the free sheet of BiOBr for its spin–orbit shifts, with the coupling, started from r²SCAN, in our DFT code (6 atoms): 3,389 s on 16 vCPUs (Intel Xeon)."]}